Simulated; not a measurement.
{"formula": "SrCu3Au2", "space_group": "P6/mmm", "property": "orbital make-up of the electronic states", "method": {"name": "r²SCAN, with Löwdin's projections of the states", "program": "our DFT code", "known_error": "In our tests on 61 crystals, our DFT code and VASP agreed within 0.05 eV on a centre and 1 point on a share nine times in ten, but another choice of orbitals often changes a share by 10 to 60% of itself, and typically moves a centre by 0.1 eV, or by 0.3 for an early metal's d and 0.7 for a metal's p."}, "notes": ["Our DFT code projects the states on free atoms' orbitals, made orthogonal by Löwdin's method, and our own script averages over energy, so counts and shares are approximate.", "A shell's centre is the mean energy of the middle 80% of its filled states, over all its element's atoms, and its marks are the means around their 10% and 90% points. Its count includes its share of the bonds, so a formally empty shell has one too.", "Energies are from the Fermi level, and states are counted down to −12 eV. A shell may have gaps between its marks, so its centre is a mean and needn't be a level. Weight in a distant band can pull a mark far out, and the centre too.", "Densities of states are of both spins, and are converged to about 5%, except beside narrow peaks and in dips. Those at the Fermi level are averaged over about 0.1 eV, so beside a steep edge they take in its tail.", "The empty d shell of Sr is projected on for the shares, and not for the counts.", "The d shell of Sr is wide enough to take in part of the neighbours' states, so its weight at the Fermi level can be too high.", "These states are calculated without spin–orbit coupling, which would split Au 5d."], "caution": "Some of these results are doubtful; see the notes after them.", "values": {"filled_shells": {"Cu 3d": {"electrons_per_atom": 9.8, "centre_eV": -2.73, "lower_mark_eV": -4.1, "upper_mark_eV": -2.0}, "Au 5d": {"electrons_per_atom": 9.8, "centre_eV": -5.06, "lower_mark_eV": -6.1, "upper_mark_eV": -2.9}}, "states_at_the_fermi_level_per_eV_per_atom": 0.37, "mean_states_per_eV_per_atom_in_ranges_from_the_fermi_level": {"−1.5 to 0 eV": 0.28, "−0.3 to 0 eV": 0.34, "0 to 0.3 eV": 0.37, "0 to 1.5 eV": 0.41}, "shares_at_the_fermi_level_percent": {"Sr 4d": 24, "Cu 3d": 17, "Au 5d": 6, "the rest": 54}, "states_at_the_fermi_level_per_eV_per_atom_of_its_element": {"Sr 4d": 0.52, "Cu 3d": 0.12, "Au 5d": 0.062}}, "structure": {"cell": {"a": 5.438, "c": 4.215}, "sites": [["Sr", "1a", 0, 0, 0], ["Cu", "3g", 0.5, 0, 0.5], ["Au", "2c", "1/3", "2/3", 0]], "relaxed_in": "r²SCAN", "starting_structure": "a calculated one from the Open Quantum Materials Database"}, "ground_state": {"method": "r²SCAN", "program": "our DFT code", "energy_above_hull_meV_per_atom": 96, "magnetic_order": "none"}, "notes_on_the_results": {"notes": ["Within 1.5 eV of the Fermi level the density of states, per eV and atom and averaged over about 0.1 eV, is highest (0.56) at +1.30 eV. Within 1.5 eV of the Fermi level it is lowest (0.23) at −0.70 eV.", "The rest of the states lies in shells that aren't named, such as most elements' outer s, or in no orbital, as between the atoms. At the Fermi level it is so large that the named shells are a poor description. Most metals' empty p shells aren't projected on, so their neighbours' counts and shares take in part of that weight."]}, "run_times": {"this_property": ["Our DFT code, r²SCAN single point with density of states, 2 runs (6 atoms, 576 k-points, 3,136-point k-mesh for the density of states): 28 to 37 s each on 4 vCPUs.", "Of these, the runs added for the analysis of the shells (methods run: r²SCAN) used 2.5 vCPU-minutes.", "Of these, the runs added for the analysis of the Fermi level (methods run: r²SCAN) used 1.9 vCPU-minutes.", "A calculation may also rest on runs that weren't added for it."]}}